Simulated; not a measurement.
{"formula": "YNiZn", "space_group": "Pnma", "property": "electric field gradients and quadrupole couplings", "method": {"name": "r²SCAN", "program": "our DFT code", "known_error": "In our tests on 74 crystals, 83 quadrupole couplings of various elements lay typically 10% from the measured ones, and within 25% four times in five, though small ones can be far off."}, "notes": ["The gradients are for atoms at rest. Vzz is the tensor's principal value of largest size. A coupling is the size of eQVzz/h, for the isotope's tabulated quadrupole moment Q (Stone, IAEA, INDC(NDS)-0833, 2021).", "The gradient at Ni is less sure than the known error says. In our repeats of gradients over 0.3 × 10²¹ V/m² that passed our other checks, our DFT code's and VASP's sizes differed by over a quarter at 17 of 48 sites of Ni and 12 of 44 of Ir, against 4% of all others."], "caution": "Some of these results are doubtful; see the notes after them.", "structure": {"cell": {"a": 6.739, "b": 3.978, "c": 7.853}, "sites": [["Y", "4c", 0.0405, 0.25, 0.1854], ["Ni", "4c", 0.2627, 0.25, 0.8786], ["Zn", "4c", 0.1392, 0.25, 0.5608]], "relaxed_in": "r²SCAN", "starting_structure": "a calculated one from the Open Quantum Materials Database"}, "values": {"sites": {"Y": {"Vzz_1e21_V_per_m2": 3.77, "asymmetry": 0.27}, "Ni": {"Vzz_1e21_V_per_m2": 4.67, "asymmetry": 0.45, "isotope": "61Ni", "quadrupole_coupling_size_MHz": 18.3, "highest_NQR_line_MHz": 9.45}, "Zn": {"Vzz_1e21_V_per_m2": -3.23, "asymmetry": 0.07, "Vzz_axis": "at 52° to its shortest bond (to Ni)", "isotope": "67Zn", "quadrupole_coupling_size_MHz": 9.53, "highest_NQR_line_MHz": 2.86}}}, "ground_state": {"method": "r²SCAN", "program": "our DFT code", "energy_above_hull_meV_per_atom": 0, "magnetic_order": "none"}, "notes_on_the_results": {"notes": ["Among the atoms of Zn, Vzz lies along 2 different directions.", "At Y and Ni, a coarser mesh of k-points may change the gradient by up to a quarter, or by 0.04 × 10²¹ V/m² where it is small."]}, "run_times": {"this_property": ["Our DFT code, r²SCAN single point with electric field gradients (12 atoms, 896 k-points): 21 s on 16 vCPUs (AMD EPYC).", "Our DFT code, r²SCAN single point with electric field gradients (12 atoms, 420 k-points): 36 s on 4 vCPUs (AMD EPYC).", "Together these used 8.0 vCPU-minutes."]}}